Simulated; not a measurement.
{"material": "amorphous SiO₂/largely crystalline HfO₂ with an oxide layer of 50% P and 50% U", "family": "dipole layers between amorphous silica and largely crystalline hafnia", "design": {"dopant": "U", "codopant": "P", "share": 50}, "added_cations_1e14_per_cm2": {"P": 3.63, "U": 3.63}, "method": "Learned potentials made this structure. NEP89 quenched the two films, and PET-MAD relaxed them, and then, with every mass set to 25 u, melted the middle of the stack at 5000 K, held it at 3200 K for 4.5 ps, cooled it to 1400 K in 9 ps and then to 100 K, and relaxed it. r²SCAN at 500 eV (PAW, Γ point, dipole correction) then relaxed it for up to 12 steps, towards 0.12 eV/Å. Atoms tagged 0 stayed where the potentials put them, and those tagged 2 moved as one body. The undoped stacks' and crystalline oxides' values were calculated beforehand in the DFT code, with the same PAW files. A threshold shift is the vacuum step of a blank, which is the same stack with a layer of HfO₂, less this stack's. In trials with P alone, no chain of bonds joined the silica to the hafnia in 3 of 16 cells. The shift of such a cell is that of two separate faces with the oxide between them, and not of a bonded gate stack.", "check_against_measurements": "This method missed its check: for six elements, differences between mean shifts were 0.32 V off, where 0.25 was allowed and predicting no change gives 0.44. That supports a large change's direction, and not its size. The other quantities are unchecked. No measured shift was compared for P. No measured shift was compared for U.", "limits": "There is no silicon channel, gate metal or fixed charge, and the layer was put at the interface by hand. The potentials have no explicit long-range electrostatics. PET-MAD's energies favour large dipoles more than r²SCAN's do, so it probably exaggerates differences between layers. The slab's free faces can set its gap. The melt's height is fixed by an assumed volume for each oxide, which the added thickness mostly repeats.", "note": "This is one small glass. Its step scatters from glass to glass by 0.6 to 1.2 V, depending on the layer, so only the mean of many is a prediction. A state's shares are as the DFT code divides it among the atoms, and another division would give other shares.", "zero_of_the_shifts": "The blank only adds HfO₂ to HfO₂, which should shift nothing, yet its vacuum step lies 0.26 ± 0.05 V from that of the stack with no layer, for an unknown cause. So the zero of these shifts is unsure by about that much, and those from the blank were mostly more negative than the measured ones.", "threshold_shift_of_all_cells_V": {"mean": -0.467, "standard_error": 0.073, "cells": 119, "mean_from_the_stack_with_no_layer": -0.19}, "left_out_of_the_mean_because": "the gap was under 0.2 eV", "r2SCAN": {"vacuum_step_hafnia_less_silica_eV": -1.64, "slab_gap_eV": 0.046, "highest_filled_state_shares": {"O": 0.94, "Si": 0.06, "Hf": 0.0, "P": 0.0, "U": 0.0}, "lowest_empty_state_shares": {"O": 0.13, "Si": 0.0, "Hf": 0.01, "P": 0.0, "U": 0.86}, "threshold_shift_V": -0.037, "largest_force_left_eV_per_angstrom": 0.048, "dopants": {"P": {"effective_coordination_number": 3.96, "oxygen_bond_angstrom": 1.536, "share_of_its_oxygens_on_Si": 0.0, "share_of_its_oxygens_on_Hf": 0.81}, "U": {"effective_coordination_number": 3.44, "oxygen_bond_angstrom": 1.936, "share_of_its_oxygens_on_Si": 0.12, "share_of_its_oxygens_on_Hf": 0.44}}, "Si_O_Si_bridges": 46, "oxygens_on_one_Si": 4, "O_O_bonds": 0}, "structure_from_the_learned_potentials": {"cell_angstrom": [10.5, 10.5, 30.0], "elements": "O O O O Si O O Si Si Si O O Si O O O O Si Si O O O O O Si Si O Si O O O O O Si Si Si O Si Si Si Si O O O O O O Si O O O O O O O O O O Si Si Si O O Si O O Si O O O Si O O O Hf O O Hf O O O Hf O O Hf O Hf Hf O O O O Hf Hf Hf O O O Hf Hf O O O O O O O Hf Hf Hf Hf O O Hf Hf O O O O Hf O O Hf Hf O Hf O Hf O O O Hf O O O O O O Hf O O O O O O O O O P O U O O O O O O O O U O U U O O O P P O O O O O P", "tags": "010010111110011101101110100110101000000001110010011010100001000001101110212112121222212221121112211222222211111112221111121121121212121222221211111111111111111111111111111111", "positions_angstrom": [[6.782, 2.084, 7.243], [7.826, 8.862, 12.853], [2.41, 1.189, 8.04], [6.141, 0.869, 5.003], [0.574, 6.423, 12.184], [6.708, 7.78, 6.272], [5.805, 7.231, 12.098], [10.472, 0.796, 11.248], [10.466, 5.36, 9.562], [6.768, 8.541, 11.686], [2.539, 3.333, 11.953], [4.824, 8.987, 5.124], [7.979, 6.825, 6.69], [4.775, 1.963, 11.781], [4.838, 6.029, 9.712], [0.949, 6.291, 10.586], [10.348, 5.186, 7.925], [2.474, 0.285, 9.413], [8.74, 7.558, 9.617], [9.706, 1.882, 7.646], [1.426, 0.759, 10.527], [9.851, 9.127, 14.63], [9.0, 5.94, 9.984], [5.014, 4.557, 7.44], [5.243, 0.676, 10.802], [10.426, 5.354, 6.31], [1.465, 5.712, 5.858], [0.855, 3.552, 11.662], [2.221, 9.263, 8.994], [2.702, 5.34, 8.135], [0.446, 3.885, 10.123], [10.083, 3.88, 5.753], [0.068, 2.214, 12.081], [9.359, 0.531, 8.48], [7.016, 2.098, 5.63], [4.957, 0.007, 5.731], [5.346, 5.989, 5.182], [6.513, 0.741, 8.1], [1.21, 9.049, 7.763], [5.143, 7.518, 5.791], [9.977, 2.309, 6.099], [7.309, 8.043, 10.265], [9.906, 8.501, 10.078], [0.43, 4.812, 12.604], [9.336, 6.486, 5.814], [7.905, 10.429, 8.118], [3.895, 0.237, 10.109], [2.366, 6.455, 7.008], [0.948, 1.643, 5.764], [5.948, 9.954, 11.555], [6.173, 1.226, 9.607], [7.331, 5.355, 6.879], [9.817, 7.388, 12.504], [8.602, 1.874, 5.29], [3.919, 3.568, 9.69], [1.222, 7.476, 7.554], [6.362, 3.542, 5.23], [3.753, 7.246, 6.654], [2.174, 0.802, 6.444], [4.82, 6.136, 11.344], [5.979, 4.816, 6.16], [10.334, 9.829, 8.039], [5.356, 10.391, 7.329], [4.13, 4.898, 8.756], [1.809, 9.721, 6.416], [3.404, 6.552, 11.941], [4.063, 3.376, 11.287], [3.577, 0.885, 5.624], [9.389, 0.917, 10.05], [5.007, 4.569, 11.865], [9.449, 8.882, 13.084], [8.545, 7.534, 8.009], [7.609, 5.684, 23.17], [7.654, 4.445, 20.053], [2.357, 6.803, 23.467], [0.95, 1.778, 19.077], [0.411, 6.877, 19.343], [9.359, 1.551, 23.468], [0.804, 7.396, 16.369], [7.607, 8.21, 22.978], [9.233, 6.986, 21.362], [4.107, 4.219, 24.567], [4.099, 2.962, 22.984], [5.857, 8.175, 24.93], [2.357, 1.554, 23.468], [4.954, 4.384, 17.311], [5.859, 6.801, 23.462], [4.106, 9.468, 24.565], [2.36, 5.369, 24.997], [6.691, 10.29, 20.213], [8.245, 1.867, 18.834], [0.604, 8.209, 22.981], [7.612, 2.523, 20.601], [1.189, 2.586, 17.114], [1.922, 5.524, 19.439], [5.86, 5.367, 24.99], [0.605, 2.96, 22.986], [5.865, 7.321, 21.31], [4.135, 2.576, 20.802], [5.858, 1.552, 23.467], [9.358, 2.924, 24.938], [2.355, 8.176, 24.936], [5.857, 0.116, 24.993], [2.358, 0.118, 24.994], [4.107, 0.437, 23.175], [7.607, 2.959, 22.983], [9.959, 5.148, 15.289], [0.541, 8.436, 20.627], [3.96, 7.866, 20.765], [2.085, 0.075, 18.68], [0.759, 2.672, 20.839], [3.311, 9.518, 17.469], [3.3, 6.222, 15.094], [0.607, 9.465, 24.565], [7.608, 9.464, 24.564], [9.358, 0.114, 24.995], [1.485, 6.909, 13.476], [1.523, 4.665, 17.633], [4.583, 2.934, 15.07], [10.221, 9.431, 16.551], [9.39, 1.962, 21.323], [7.608, 0.435, 23.176], [5.105, 2.187, 17.143], [7.7, 8.626, 20.963], [9.357, 8.173, 24.933], [9.204, 5.752, 19.789], [5.512, 2.818, 19.098], [7.609, 4.218, 24.563], [5.924, 1.888, 21.45], [9.357, 5.367, 24.992], [2.237, 6.84, 21.284], [0.608, 4.216, 24.57], [0.13, 4.453, 20.192], [5.856, 2.927, 24.935], [9.414, 9.533, 20.969], [0.608, 0.433, 23.175], [0.61, 5.682, 23.177], [2.356, 2.926, 24.94], [9.36, 6.8, 23.463], [4.099, 8.212, 22.981], [2.395, 1.61, 21.402], [4.107, 5.686, 23.176], [2.483, 9.158, 15.16], [5.067, 4.597, 20.747], [0.473, 9.394, 18.656], [7.152, 2.326, 16.653], [7.909, 7.524, 19.257], [4.19, 0.51, 15.652], [5.432, 10.297, 19.292], [4.796, 8.569, 15.572], [1.151, 5.695, 15.529], [1.064, 0.537, 16.735], [3.756, 9.146, 12.812], [8.784, 5.854, 17.789], [1.793, 3.322, 15.27], [4.224, 0.622, 19.842], [4.993, 8.839, 19.284], [9.65, 2.731, 16.976], [3.764, 6.41, 19.234], [3.214, 2.011, 14.25], [3.135, 1.993, 17.618], [5.545, 5.074, 18.976], [3.559, 7.675, 13.8], [10.121, 10.135, 12.288], [2.591, 3.846, 20.281], [5.767, 0.358, 17.922], [7.876, 7.11, 17.706], [3.709, 9.544, 15.999], [8.447, 8.223, 16.901], [6.44, 6.633, 17.501], [8.794, 0.387, 16.875], [2.393, 9.286, 20.369], [2.052, 0.923, 13.536], [8.453, 1.812, 17.301]]}, "structure_after_r2SCAN": {"cell_angstrom": [10.5, 10.5, 30.0], "elements": "O O O O Si O O Si Si Si O O Si O O O O Si Si O O O O O Si Si O Si O O O O O Si Si Si O Si Si Si Si O O O O O O Si O O O O O O O O O O Si Si Si O O Si O O Si O O O Si O O O Hf O O Hf O O O Hf O O Hf O Hf Hf O O O O Hf Hf Hf O O O Hf Hf O O O O O O O Hf Hf Hf Hf O O Hf Hf O O O O Hf O O Hf Hf O Hf O Hf O O O Hf O O O O O O Hf O O O O O O O O O P O U O O O O O O O O U O U U O O O P P O O O O O P", "tags": "010010111110011101101110100110101000000001110010011010100001000001101110212112121222212221121112211222222211111112221111121121121212121222221211111111111111111111111111111111", "positions_angstrom": [[6.782, 2.084, 7.243], [7.758, 8.872, 12.753], [2.41, 1.189, 8.04], [6.141, 0.869, 5.003], [0.472, 6.445, 12.085], [6.708, 7.78, 6.272], [5.714, 7.218, 12.104], [10.449, 0.808, 11.238], [10.406, 5.358, 9.539], [6.679, 8.513, 11.628], [2.536, 3.321, 11.936], [4.824, 8.987, 5.124], [7.979, 6.825, 6.69], [4.728, 1.93, 11.775], [4.844, 6.022, 9.703], [0.89, 6.323, 10.515], [10.348, 5.186, 7.925], [2.443, 0.288, 9.405], [8.658, 7.559, 9.623], [9.706, 1.882, 7.646], [1.403, 0.783, 10.516], [9.764, 9.029, 14.507], [8.945, 5.928, 9.973], [5.014, 4.557, 7.44], [5.214, 0.664, 10.771], [10.426, 5.354, 6.31], [1.465, 5.712, 5.858], [0.847, 3.556, 11.647], [2.198, 9.258, 9.013], [2.702, 5.34, 8.135], [0.415, 3.901, 10.126], [10.083, 3.88, 5.753], [0.063, 2.227, 12.089], [9.359, 0.531, 8.48], [7.016, 2.098, 5.63], [4.957, 0.007, 5.731], [5.346, 5.989, 5.182], [6.513, 0.741, 8.1], [1.21, 9.049, 7.763], [5.143, 7.518, 5.791], [9.977, 2.309, 6.099], [7.165, 7.957, 10.21], [9.732, 8.541, 10.17], [0.46, 4.84, 12.595], [9.336, 6.486, 5.814], [7.905, 10.429, 8.118], [3.87, 0.263, 10.073], [2.366, 6.455, 7.008], [0.948, 1.643, 5.764], [5.852, 9.916, 11.528], [6.171, 1.224, 9.612], [7.331, 5.355, 6.879], [9.664, 7.293, 12.471], [8.602, 1.874, 5.29], [3.906, 3.558, 9.674], [1.222, 7.476, 7.554], [6.362, 3.542, 5.23], [3.753, 7.246, 6.654], [2.174, 0.802, 6.444], [4.839, 6.062, 11.325], [5.979, 4.816, 6.16], [10.334, 9.829, 8.039], [5.356, 10.391, 7.329], [4.13, 4.898, 8.756], [1.809, 9.721, 6.416], [3.377, 6.327, 11.924], [4.069, 3.359, 11.261], [3.577, 0.885, 5.624], [9.372, 0.958, 10.044], [5.078, 4.502, 11.821], [9.376, 8.847, 12.954], [8.545, 7.534, 8.009], [7.443, 5.419, 22.961], [7.486, 4.216, 19.914], [2.192, 6.538, 23.258], [0.789, 1.551, 18.881], [0.246, 6.625, 19.117], [9.194, 1.286, 23.259], [0.646, 7.258, 16.214], [7.441, 7.945, 22.769], [9.064, 6.718, 21.152], [3.942, 3.954, 24.358], [3.933, 2.698, 22.775], [5.692, 7.911, 24.721], [2.191, 1.289, 23.259], [4.825, 4.197, 17.12], [5.694, 6.537, 23.253], [3.941, 9.203, 24.356], [2.194, 5.104, 24.788], [6.524, 10.053, 20.046], [8.058, 1.671, 18.652], [0.439, 7.944, 22.772], [7.451, 2.286, 20.439], [1.024, 2.347, 16.912], [1.755, 5.269, 19.211], [5.695, 5.102, 24.781], [0.44, 2.695, 22.777], [5.707, 7.046, 21.08], [3.956, 2.344, 20.61], [5.693, 1.287, 23.258], [9.193, 2.659, 24.729], [2.189, 7.911, 24.727], [5.692, -0.149, 24.784], [2.193, -0.147, 24.785], [3.941, 0.172, 22.966], [7.441, 2.695, 22.774], [9.876, 4.992, 15.25], [0.396, 8.171, 20.425], [3.797, 7.604, 20.556], [1.96, -0.127, 18.529], [0.587, 2.44, 20.636], [3.216, 9.382, 17.277], [3.0, 6.063, 15.028], [0.442, 9.2, 24.356], [7.443, 9.199, 24.354], [9.193, -0.15, 24.786], [1.405, 7.038, 13.308], [1.38, 4.451, 17.391], [4.44, 2.839, 14.892], [10.087, 9.194, 16.424], [9.232, 1.705, 21.125], [7.443, 0.17, 22.967], [4.962, 1.995, 16.952], [7.548, 8.376, 20.764], [9.191, 7.908, 24.724], [9.038, 5.503, 19.567], [5.342, 2.639, 18.904], [7.444, 3.953, 24.354], [5.746, 1.66, 21.245], [9.191, 5.102, 24.783], [2.063, 6.584, 21.068], [0.443, 3.951, 24.36], [-0.032, 4.211, 19.962], [5.691, 2.662, 24.726], [9.26, 9.26, 20.772], [0.443, 0.168, 22.966], [0.444, 5.417, 22.967], [2.191, 2.662, 24.731], [9.194, 6.536, 23.254], [3.934, 7.947, 22.772], [2.225, 1.358, 21.185], [3.941, 5.421, 22.966], [2.448, 9.085, 14.952], [4.883, 4.388, 20.558], [0.362, 9.165, 18.504], [6.995, 2.062, 16.449], [7.771, 7.303, 19.044], [4.14, 0.409, 15.484], [5.273, 10.072, 19.117], [4.738, 8.476, 15.38], [1.052, 5.552, 15.319], [0.93, 0.312, 16.573], [3.579, 9.004, 12.553], [8.492, 5.554, 17.598], [1.655, 3.038, 15.045], [4.061, 0.399, 19.66], [4.821, 8.619, 19.1], [9.488, 2.469, 16.787], [3.623, 6.14, 19.029], [3.133, 1.878, 14.042], [2.988, 1.791, 17.458], [5.412, 4.853, 18.8], [3.433, 7.594, 13.644], [10.102, 10.134, 12.265], [2.418, 3.609, 20.089], [5.616, 0.163, 17.764], [7.678, 6.87, 17.506], [3.661, 9.448, 15.833], [8.312, 7.932, 16.676], [6.217, 6.481, 17.322], [8.622, 0.124, 16.761], [2.257, 9.028, 20.194], [2.033, 0.743, 13.313], [8.286, 1.562, 17.129]]}, "run_times": ["melt and quench of 2 cells with the learned potential PET-MAD, 64 runs (174 atoms): 2,369 to 5,615 s each on 4 vCPUs (AMD EPYC, Intel Xeon).", "r²SCAN relaxation, 128 runs (174 atoms): 483 to 8,116 s each on 16 vCPUs (AMD EPYC, Intel Xeon).", "HSE06 single point, 4 runs (174 atoms): 619 to 844 s each on 16 vCPUs (AMD EPYC)."]}